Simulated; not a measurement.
{"formula": "Mg4Pt5Sn6", "space_group": "R3m", "property": "electric field gradients and quadrupole couplings", "method": {"name": "r²SCAN", "program": "dft", "known_error": "In our tests on 74 crystals, 83 quadrupole couplings of various elements lay typically 10% from the measured ones, and within 25% four times in five, though small ones can be far off."}, "notes": ["Spin–orbit coupling is left out, which can move the gradients at and beside Pt and Sn. In our tests it moved some heavy elements' by next to nothing, and Bi's in Bi₂Se₃ by over half."], "caution": "Some of these results are doubtful; see the notes after them.", "structure": {"cell": {"a": 4.471, "c": 54.915}, "sites": [["Mg", "3a", 0, 0, 0], ["Mg", "3a", 0, 0, 0.1974], ["Mg", "3a", 0, 0, 0.3984], ["Mg", "3a", 0, 0, 0.7978], ["Pt", "3a", 0, 0, 0.049], ["Pt", "3a", 0, 0, 0.2491], ["Pt", "3a", 0, 0, 0.448], ["Pt", "3a", 0, 0, 0.6491], ["Pt", "3a", 0, 0, 0.8473], ["Sn", "3a", 0, 0, 0.0986], ["Sn", "3a", 0, 0, 0.3015], ["Sn", "3a", 0, 0, 0.4976], ["Sn", "3a", 0, 0, 0.599], ["Sn", "3a", 0, 0, 0.699], ["Sn", "3a", 0, 0, 0.8963]], "relaxed_in": "r²SCAN", "starting_structure": "a calculated one from the Materials Project"}, "values": {"sites": null}, "ground_state": {"method": "r²SCAN", "program": "dft", "energy_above_hull_meV_per_atom": 0, "magnetic_order": "none"}, "notes_on_the_results": {"notes": ["The gradients are for atoms at rest. Vzz is the tensor's principal value of largest size, in 10²¹ V/m², and η its asymmetry. A site's number counts its element's sites in the structure's order. None is given as a value, since a gradient at Pt didn't settle.", "The gradient at Pt1 didn't settle, since its Vzz of about −1.81 changes by 1.06 on a coarser mesh of k-points.", "At Pt2, Vzz = +2.98 along c (along its bonds to Mg and Sn) and η = 0. A coarser mesh of k-points changes it by 20%.", "The gradient at Pt3 didn't settle, since its Vzz of about +1.91 changes by 1.07 on a coarser mesh of k-points.", "The gradient at Pt4 didn't settle, since its Vzz of about −1.39 changes by 0.56 on a coarser mesh of k-points.", "The gradient at Pt5 didn't settle, since its Vzz of about −1.63 changes by 0.45 on a coarser mesh of k-points.", "By Löwdin's projections, Pt2's d orbitals hold 9.09 electrons, and dxy + dx²−y² − (dxz + dyz)/2 − dz² is −0.07, with z along the axis of Vzz. These counts move charge from anions to cations, so they compare only between sites with like neighbours, and to about 0.03 electron. A positive imbalance makes Vzz more positive, but uneven p orbitals, which aren't counted, often outweigh it.", "Vzz at other sites: Mg1 −0.27, Mg2 +0.22, Mg3 +0.11, Mg4 −0.14, Sn1 −0.65, Sn2 +9.45, Sn3 +1.78, Sn4 +1.02, Sn5 −2.27, Sn6 −2.78. Vzz at Sn1, Sn3 and Sn4 is unsure, since it changes much with the k-points.", "At another element's site that isn't called unsure, a coarser mesh of k-points may change the gradient by up to a quarter, or by 0.04 × 10²¹ V/m² where it is small."]}, "run_times": {"this_property": ["r²SCAN single point with electric field gradients, 2 runs (15 atoms, 800 eV cutoff): 36 s (361 k-points) and 59 s (675 k-points) on 16 vCPUs (AMD EPYC).", "r²SCAN single point (15 atoms, 361 k-points): 33 s on 16 vCPUs (AMD EPYC).", "Together these used 34 vCPU-minutes."]}}